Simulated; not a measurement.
{"conductor": "IrAl (CsCl type)", "boundary": "Σ29 (423)[11-2] symmetric tilt boundary", "disorientation_deg": 46.4, "series": ["The resistance of grain boundaries in IrAl (CsCl type): symmetric tilt about [11-2]", "The resistance of the Σ29 (423)[11-2] symmetric tilt boundary in cubic conductors"], "method": "Landauer transmission at zero bias between two semi-infinite perfect crystals, from plane-wave PAW DFT in our DFT code, in r²SCAN, PBEsol, LAK (the meta-GGA of Lebeda, Aschebrock and Kümmel) and PBEsol+SOC (with spin–orbit coupling), all on one structure. The junction's potential comes from a slab of 174 atoms, with about 15 Å or more of each crystal, k-points that span 57 Å or more, Fermi–Dirac occupations at 300 K and no search for lower electronic states. Each crystal's potential comes from a bulk run of its own. The plane waves fade out smoothly around 570 eV in r²SCAN, 330 eV in PBEsol, 570 eV in LAK and 330 eV in PBEsol+SOC. The conductance per area, G, is averaged over the electrons' energies at 300 K, with the atoms at rest, and is summed over 1,440 inequivalent k-points in r²SCAN, which the program refined. With G₁ and G₂ the perfect crystals' ballistic conductances, the specific resistance is 1/G − (1/G₁ + 1/G₂)/2, a formula that takes the arriving electrons' directions to be randomised. 1 fΩ m² is 10⁻¹⁵ Ω m². In r²SCAN, PBEsol, LAK and PBEsol+SOC we left out the program's second self-consistent run, at 300 K and on refined k-points.", "structure_found_by": "The clean boundary is flat, ordered and at 0 K. 326 trials on interatomic potentials, ranked by the learned potential PET-MAD, proposed its forms, at the crystal's own composition. r²SCAN relaxed the best in a periodic bicrystal, whose boundaries are about 13 Å apart, and this is the lowest that ended soundly, or the simplest that ties with it. It was then set between two perfect crystals at r²SCAN's lattice, which were held at the offset of that bicrystal's grains, and r²SCAN relaxed the 19 Å between them again, in a slab with about 7 Å or more of each.", "tests": "On 15 ordered grain boundaries in 11 conductors, 25 Å of each crystal in the slab changed the resistance by at most 0.5%. Relaxing a region about 10 Å thicker around each of those boundaries changed its resistance by at most 2%. As a second code, SIESTA with TBtrans repeated 200 of our smaller ordered boundaries in PBEsol, on the same structures and by the same formula. Of those, 95 had a guest, and 183 were drawn at random. It gave no result on 2 more. Our DFT code's whole resistance differed from SIESTA's by a median 1.3%, and by at most 20%.", "lab_check": "We found no usable measurement of the resistance of a boundary or fault in such a compound. On elemental metals' clean boundaries this method missed its lab check, as in earlier studies, since real polycrystals resisted up to several times as much.", "doubts": ["Some of these results are doubtful; see the notes after them."], "results": {"r²SCAN": {"specific_resistance_fOhm_m2": 9.15, "conductance_per_fOhm_m2": 0.08082, "perfect_crystal's_ballistic_conductance_per_fOhm_m2": 0.31, "percent_of_channels_reflected": 73.9, "program's_estimate_of_the_k_sum's_error_in_the_conductance_percent": 0.8}, "PBEsol": {"specific_resistance_fOhm_m2": 8.08, "conductance_per_fOhm_m2": 0.08973, "perfect_crystal's_ballistic_conductance_per_fOhm_m2": 0.326, "percent_of_channels_reflected": 72.5, "program's_estimate_of_the_k_sum's_error_in_the_conductance_percent": 0.8}, "LAK": {"specific_resistance_fOhm_m2": 11.1, "conductance_per_fOhm_m2": 0.06819, "perfect_crystal's_ballistic_conductance_per_fOhm_m2": 0.283, "percent_of_channels_reflected": 75.9, "program's_estimate_of_the_k_sum's_error_in_the_conductance_percent": 0.8}, "PBEsol+SOC": {"specific_resistance_fOhm_m2": 10.1, "conductance_per_fOhm_m2": 0.0749, "perfect_crystal's_ballistic_conductance_per_fOhm_m2": 0.307, "percent_of_channels_reflected": 75.6, "program's_estimate_of_the_k_sum's_error_in_the_conductance_percent": 0.8}}, "range_across_methods_as_percent_of_their_mean": 31.7, "resistivity_that_one_such_boundary_across_a_line_every_10_nm_would_add_uOhm_cm": {"r²SCAN": 91.5, "PBEsol": 80.8, "LAK": 111, "PBEsol+SOC": 101}, "copper_calculated_likewise": {"boundary": "Σ5 (210)[001] symmetric tilt boundary", "specific_resistance_fOhm_m2": {"r²SCAN": 0.142, "PBEsol": 0.14, "LAK": 0.146}, "this_boundary's_over_that": {"r²SCAN": 64, "PBEsol": 58, "LAK": 76}}, "the_boundary": {"about": "In r²SCAN, for the clean boundary in the periodic bicrystal. A bond joins unlike atoms within 3.24 Å. An atom is disturbed if its neighbours lie, as a root mean square, over a tenth of the shortest bond from their places in either grain.", "lattice_constants_A": [2.994, 2.994, 2.994], "energy_J_m2": 1.569, "excess_volume_A3_per_A2": 0.46, "repeat's_area_A2": 48.3, "the_boundary's_plane_is": "no mirror or glide plane", "disturbed_atoms_per_nm2": 37.3, "net_bonds_missing_per_nm2": 14.5, "shortest_distances_A": {"bicrystal": {"Al–Al": 2.7, "Al–Ir": 2.38, "Ir–Ir": 2.57}, "bulk": {"Al–Al": 2.99, "Al–Ir": 2.59, "Ir–Ir": 2.99}}}, "its_electrons": {"method": "r²SCAN", "percent_reflected_at_0.15_eV_below_the_Fermi_level_at_it_and_0.15_eV_above": [72, 74, 74], "least_and_most_Bader_charge_e": {"between_the_crystals": {"Al": [2.08, 2.33], "Ir": [-2.74, -2.03]}, "in_the_lower_crystal": {"Ir": -2.33, "Al": 2.33}}}, "structure": {"repeat_in_the_plane_A": [[7.3328, 0.0, 0.0], [1.2221, 6.5814, 0.0]], "lower_crystal": {"fills_the_heights_below_A": 3.175, "vectors_A": [[-1.2221, -6.5814, 0.0], [7.3328, 0.0, 0.0], [-3.6664, -2.0425, 0.5559]], "atoms_A": [["Ir", 6.289, 4.399, 6.371], ["Al", 6.289, 5.08, 8.873]]}, "atoms_between_A": [["Al", 2.623, 5.756, 3.298], ["Ir", 7.51, 1.446, 3.588], ["Al", 6.294, 3.718, 3.87], ["Ir", 5.073, 5.983, 4.143], ["Al", 2.625, 1.668, 4.413], ["Ir", 1.405, 3.94, 4.701], ["Al", 7.513, 6.208, 4.997], ["Ir", 5.067, 1.9, 5.243], ["Al", 3.855, 4.167, 5.532], ["Ir", 2.634, 6.434, 5.782], ["Al", 7.508, 2.116, 6.095], ["Ir", 6.29, 4.385, 6.364], ["Al", 3.869, 0.079, 6.657], ["Ir", 2.635, 2.347, 6.893], ["Al", 1.388, 4.619, 7.228], ["Ir", 6.298, 0.307, 7.455], ["Al", 5.088, 2.562, 7.787], ["Ir", 3.863, 4.849, 7.995], ["Al", 1.41, 0.508, 8.265], ["Ir", 7.502, 2.78, 8.555], ["Al", 6.305, 5.075, 8.96], ["Ir", 3.92, 0.732, 9.137], ["Al", 2.635, 3.003, 9.349], ["Ir", 1.398, 5.313, 9.635], ["Ir", 5.078, 3.215, 10.266], ["Al", 6.305, 0.942, 10.335], ["Al", 3.837, 5.512, 10.547], ["Ir", 1.438, 1.202, 10.634], ["Al", 7.471, 3.507, 11.038], ["Ir", 6.246, 5.669, 11.564], ["Ir", 2.56, 3.67, 11.695], ["Al", 3.814, 1.386, 11.716], ["Al", 1.018, 1.717, 12.92], ["Al", 4.867, 3.75, 12.976], ["Ir", 3.533, 6.049, 13.013], ["Al", 8.298, 5.605, 13.205], ["Ir", 5.819, 1.359, 13.477], ["Ir", 2.239, 3.572, 14.255], ["Al", 3.47, 1.276, 14.391], ["Ir", 5.947, 5.512, 14.584], ["Al", 7.118, 3.281, 14.822], ["Ir", 1.047, 1.009, 15.264], ["Al", 3.517, 5.35, 15.464], ["Ir", 4.728, 3.054, 15.75], ["Al", 5.939, 0.764, 15.942], ["Ir", 1.046, 5.116, 16.336], ["Al", 2.262, 2.83, 16.606], ["Ir", 3.505, 0.57, 16.888], ["Al", 5.955, 4.887, 17.067], ["Ir", 7.154, 2.602, 17.419], ["Al", 1.037, 0.331, 17.693], ["Ir", 3.509, 4.658, 17.98], ["Al", 4.724, 2.394, 18.219], ["Ir", 5.928, 0.127, 18.533], ["Al", 1.041, 4.439, 18.765], ["Ir", 2.271, 2.168, 19.093], ["Al", 4.72, 6.478, 19.352], ["Ir", 5.939, 4.21, 19.627], ["Al", 7.155, 1.942, 19.897], ["Ir", 2.273, 6.252, 20.189], ["Al", 3.494, 3.985, 20.461], ["Ir", 4.712, 1.72, 20.742], ["Al", 7.158, 6.032, 21.013], ["Ir", 1.045, 3.766, 21.287], ["Al", 2.266, 1.496, 21.581], ["Ir", 4.714, 5.806, 21.846]], "upper_crystal": {"fills_the_heights_above_A": 21.984, "vectors_A": [[1.2221, 6.5814, 0.0], [-7.3328, 0.0, 0.0], [3.6664, 2.0425, 0.5559]], "atoms_A": [["Ir", 2.266, 2.182, 19.065], ["Al", 2.266, 1.501, 21.567]]}}, "notes_on_the_results": {"doubts": ["In r²SCAN, PBEsol and LAK: a crystal's potential in the slab strays from its bulk's by over 0.15 eV somewhere, so the slab may be too short.", "In the transmission's longer slab r²SCAN leaves a force of 0.19 eV/Å on a relaxed atom."]}, "run_times": ["r²SCAN relaxation between two leads, in our DFT code (116 atoms): 19 s on one H200.", "r²SCAN transmission in our DFT code (174 atoms): 607 s on one H100.", "PBEsol transmission in our DFT code (174 atoms): 332 s on one H100.", "LAK transmission in our DFT code (174 atoms): 710 s on one H100.", "PBEsol+SOC transmission in our DFT code (174 atoms): 2,552 s on one H100."]}